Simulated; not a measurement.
{"formula": "NiIrGe2", "space_group": "Pmn2_1", "property": "relaxed structure and formation energy", "method": {"name": "r²SCAN", "program": "our DFT code", "known_error": "On alloys and other crystals with few anions or none in our tests, it missed measured formation enthalpies by 0.05 eV per atom and volumes by 1.5% on average. Its competing phases and elements may have used one too. Put on one zero, their energies agreed within 0.13 meV per atom in nine of ten, but about one magnetic run in fifty ended in another state."}, "notes": ["A learned potential took the relaxation's first steps, and DFT finished it. No distortion of lower symmetry was looked for, except any that an order of spins or orbitals brings, so the crystal may be unstable against one.", "The values with spin–orbit coupling rest on a further run, with no atom moved. All the others leave it out. In our tests on six compounds, our DFT code and VASP differed by 0.01 eV per atom on average in the coupling's effect on the formation energy.", "The hull is built from a list of measured and predicted phases of these elements, in the same method. Most of those were relaxed by a learned potential and then loosely by DFT, which in a few left the potential's cell as it was.", "In our tests the cohesive energies of 22 transition metals missed by 0.4 eV per atom on average, and a compound carries its elements' errors in proportion.", "The states at the Fermi level are averaged over about 0.1 eV.", "A label such as Ge1 counts that element's sites, in the structure's order.", "The formation energy is relative to ferromagnetic fcc Ni, fcc Ir and diamond Ge.", "Our list of phases has no other structure of this formula, so none was compared."], "structure": {"cell": {"a": 3.586, "b": 5.337, "c": 6.101}, "sites": [["Ni", "2a", 0, 0.2493, 0], ["Ir", "2a", 0, 0.7464, 0.0992], ["Ge", "2a", 0, 0.0535, 0.3877], ["Ge", "2a", 0, 0.5618, 0.7156]], "relaxed_in": "r²SCAN", "before_relaxation": {"source": "a calculated one from the Open Quantum Materials Database", "space_group": "Pmn2_1", "cell": {"a": 3.568, "b": 5.427, "c": 6.157}, "sites": [["Ni", "2a", 0, 0.2484, 0], ["Ir", "2a", 0, 0.7455, 0.1045], ["Ge", "2a", 0, 0.0546, 0.3889], ["Ge", "2a", 0, 0.5628, 0.7187]]}}, "values": {"formation_energy_eV_per_atom": -0.338, "energy_above_hull_meV_per_atom": 0, "cohesive_energy_eV_per_atom": 5.22, "band_gap_eV": 0.0, "states_at_fermi_level_per_eV_per_atom": 0.16, "unenhanced_sommerfeld_coefficient_mJ_per_K2_per_mol_of_atoms": 0.38, "density_g_per_cm3": 11.27, "volume_Å3_per_atom": 14.6, "magnetic_order": "none", "formation_energy_with_spin_orbit_eV_per_atom": -0.328, "band_gap_with_spin_orbit_eV": 0.0, "states_at_fermi_level_with_spin_orbit_per_eV_per_atom": 0.17, "dimensions_of_bonding": 3, "is_polar": true, "nearest_neighbours_Å": {"Ir–Ge": 2.4, "Ni–Ge": 2.41}, "neighbours": {"Ni": "6 Ge at 2.41 to 2.59 Å and 4 Ir (1 at 2.72, 1 at 2.75 and 2 at 3.03 Å)", "Ir": "6 Ge at 2.40 to 2.54 Å and 4 Ni (1 at 2.72, 1 at 2.75 and 2 at 3.03 Å)", "Ge1": "3 Ir (1 at 2.40 and 2 at 2.45 Å) and 3 Ni (2 at 2.51 and 1 at 2.59 Å)", "Ge2": "3 Ni (1 at 2.41 and 2 at 2.44 Å) and 3 Ir (2 at 2.53 and 1 at 2.54 Å)"}, "shortest_distances_of_other_pairs_Å": {"Ge–Ge": 2.92, "Ni–Ni": 3.59, "Ir–Ir": 3.59}, "lowest_mixture_of_other_formulas": [{"formula": "Ir4Ge5", "space_group": "P-4c2", "share_of_atoms": 0.5, "formation_energy_eV_per_atom": -0.355, "structure_is_from": "the Materials Project"}, {"formula": "Ni3Ge2", "space_group": "Pnma", "share_of_atoms": 0.278, "formation_energy_eV_per_atom": -0.271, "structure_is_by_analogy": true}, {"formula": "Ni3IrGe4", "space_group": "Pm", "share_of_atoms": 0.222, "formation_energy_eV_per_atom": -0.293, "structure_is_from": "OQMD"}], "energy_above_that_mixture_meV_per_atom": -20}, "notes_on_the_results": {"notes": ["The relaxed crystal is itself among the listed phases, one from OQMD.", "No lower state came from starting with parallel spins."]}, "run_times": {"relaxation_and_ground_state": ["The learned potential PET-OMat, first guess at the structure, which DFT may not use (8 atoms): 8 s on 4 vCPUs (Intel Xeon).", "Our DFT code, r²SCAN single point, 5 runs (8 atoms): from 17 s (280 k-points, light settings) to 40 s (756 k-points) on 4 vCPUs (AMD EPYC), summing to 2.1 min.", "Our DFT code, r²SCAN relaxation (8 atoms, 320 k-points, 8 steps): 19 s on 16 vCPUs (AMD EPYC).", "Our DFT code, r²SCAN single point with band energies (8 atoms, 400 k-points, bands at 315 k-points): 18 s on 16 vCPUs (AMD EPYC).", "Our DFT code, r²SCAN single point with density of states (8 atoms, 192 k-points, 1,536-point k-mesh for the density of states): 12 s on 16 vCPUs (AMD EPYC).", "Our DFT code, r²SCAN+SOC single point with density of states (8 atoms, 192 k-points, 1,536-point k-mesh for the density of states): 62 s on 16 vCPUs (AMD EPYC).", "Together these used 38 vCPU-minutes."]}}